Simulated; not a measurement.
{"fragment": "cyclo[C(CH2CH3)CH2CH2CH2CH2]", "formula": "C7H13", "face": "NiAl(100)", "about": "Part of a network of reactions for the thermal atomic layer deposition of NiAl on itself. The slab was cut from the crystal at rev-vdW-DF2's lattice (a = 2.881 Å), and is 8.6 Å thick, with its lowest 57% of atoms held and Al outermost. In rev-vdW-DF2 its surface energy is 26% above that of the lowest face that was tried, (110), at chemical potentials midway between those of the film's equilibria with its two neighbouring solids. In rev-vdW-DF2's tests of this slab with Cl, CO and an adatom, a finer k-mesh than the energies' moved an energy of adsorption by up to 0.02 eV (1.4%), a wider cell (where the site was the same) by 0.007 eV (0.4%), and more held layers by 0.03 eV (1.9%), where the percentages are of those energies' mean size.", "method": "Plane-wave PAW DFT. rev-vdW-DF2 made the structures and vibrations, from starts that learned potentials proposed, and r²SCAN+rVV10, optB88-vdW and RPBE are single points on those structures. optB88-vdW is close kin to rev-vdW-DF2, so their agreement shows little, and RPBE has no dispersion, so it binds large fragments too weakly. A star marks what is adsorbed. Each fragment is alone in its cell on a clean face, where a film that grows is crowded and rough. Energies are electronic, with no zero-point energy unless they say so. The slab is Al48Ni36, with its lowest 48 atoms held, in a cell of 1.00 nm² by 27.5 Å, with a dipole correction. Its k-mesh is 2×2 shifted for structures and 3×3 shifted for energies, which are extrapolated from a Gaussian smearing of 0.2 eV. Each energy had a search for lower electronic states. rev-vdW-DF2's also tested for a magnet, and the other methods have spin only where it found one. Free molecules and solids were relaxed in rev-vdW-DF2 too, in cells and meshes of their own, and each method has one cutoff for them and the slab. Atoms count as bonded within 1.22 times the sum of their covalent radii plus 0.1 Å, and hollows of different stacking aren't told apart. Wavenumbers are with the slab held still, so by the reduced mass the stretch of a bond to one of its atoms is too low, by up to about half where that atom is much the lighter.", "search": "The learned potential PET-MAD relaxed 112 starts, which were made by docking it at random sites. It then tried 96 changes to the lowest. Another learned potential relaxed 144 more starts. DFT relaxed 5 of the proposed structures.", "known_errors": ["Against 9 binding energies of H, O and small molecules on Ru, Rh and Ir, derived from measurements, the mean absolute error was 0.33 eV (29% of the mean size) in rev-vdW-DF2, 0.49 (43%) in r²SCAN+rVV10, 0.33 (29%) in optB88-vdW and 0.29 (25%) in RPBE. In rev-vdW-DF2, all of them were too strong. RPBE's error is mostly that of NH₃ and two alkanes, which it binds too weakly or not at all. In rev-vdW-DF2, 7 differences between them of over 0.2 eV (0.61 on average) were 25% off, and 100% had the right sign. So rev-vdW-DF2 missed our pass mark (0.2 eV and 25%, with differences under 50% off and 85% right in sign). Trends between faces are barely tested. No measured case had a halogen, a precursor or a large ligand, or was on Mo or a compound.", "A random 75 early fragments were searched again, about three times as hard and from another seed. In rev-vdW-DF2 that found a state over 0.1 eV lower (3% of a mean formation energy) in 6 of them, by at most 0.8 eV. The larger ones among them had had about 50 to 65 starts on PET-MAD, where later ones have 112."], "first_starts_that_became_something_else_on_PET-MAD": {"cyclo[C(CH2CH3)CH2CH2CH2CH]* + H*": 14}, "formation_energy_eV": {"reaction": "7 CH4(g) → cyclo[C(CH2CH3)CH2CH2CH2CH2]* + 7.5 H2(g)", "rev-vdW-DF2": 4.23, "r²SCAN+rVV10": 4.88, "optB88-vdW": 4.15, "RPBE": 6.32, "range": "2.17 eV, 44% of their mean size (0.73 eV without RPBE)", "signs": "agree"}, "in_rev-vdW-DF2": {"bonded": "C to 1 Al", "bonds_to_the_slab_Å": {"C8–Al(s)": [2.07]}, "own_bonds_Å": {"C1–C5": 1.53, "C5–C8": 1.55, "C8–C9": 1.56, "C9–C12": 1.54, "C12–C15": 1.53, "C8–C18": 1.55, "C15–C18": 1.53}, "bader_charge_e": -0.84, "bader_charges_e": {"C1": 0.02, "C5": 0.04, "C8": -0.56, "C9": 0.02, "C12": 0.03, "C15": 0.04, "C18": 0.03}, "work_function_eV": {"clean": 4.22, "with_it": 3.77}, "largest_move_of_a_slab_atom_Å": 0.27, "poses_and_their_eV_above_it_on_the_structures_mesh": [["C to 1 Al", 0.0], ["C to 1 Al", 0.02]], "structure_Å": "C1 0.00 0.00 4.47; H2 -0.61 -0.74 5.00; H3 1.04 -0.11 4.81; H4 -0.34 1.00 4.78; C5 -0.12 -0.14 2.94; H6 0.51 0.65 2.48; H7 -1.15 0.11 2.64; C8 0.26 -1.51 2.33; C9 -0.69 -2.63 2.86; H10 -1.42 -2.22 3.57; H11 -1.33 -3.09 2.06; C12 0.19 -3.71 3.51; H13 0.46 -4.48 2.75; H14 -0.31 -4.24 4.33; C15 1.46 -2.97 3.94; H16 2.32 -3.64 4.08; H17 1.29 -2.44 4.89; C18 1.66 -1.96 2.80; H19 2.33 -1.12 3.04; H20 2.21 -2.52 1.99; Al(s) 0.18 -1.33 0.27"}, "run_times": ["a search for a fragment's poses with the learned potential PET-MAD (104 atoms): 656 s on 16 vCPUs (Intel Xeon).", "relaxations with a learned potential, and not DFT (104 atoms): 20 s on one shared H100.", "rev-vdW-DF2 relaxation of a slab, 6 runs (84 to 104 atoms): 53 to 648 s each on 16 vCPUs (AMD EPYC, Intel Xeon).", "rev-vdW-DF2 single point on a slab, with a search for lower electronic states, 3 runs (84 to 104 atoms): 37 to 304 s each on 16 vCPUs (AMD EPYC, Intel Xeon).", "r²SCAN+rVV10 single point on a slab, with a search for lower electronic states, 2 runs (84 to 104 atoms): 130 to 481 s each on 16 vCPUs (AMD EPYC, Intel Xeon).", "optB88-vdW single point on a slab, with a search for lower electronic states, 2 runs (84 to 104 atoms): 73 to 109 s each on 16 vCPUs (Intel Xeon).", "RPBE single point on a slab, with a search for lower electronic states, 2 runs (84 to 104 atoms): 44 to 49 s each on 16 vCPUs (Intel Xeon).", "rev-vdW-DF2 force constants of an adsorbate by finite differences in the DFT code, 4 runs (104 atoms): 512 to 723 s each on 16 vCPUs (AMD EPYC, Intel Xeon)."]}